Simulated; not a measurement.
{"formula": "YScF6", "space_group": "Fm-3m", "property": "spin–orbit splittings at the band edges", "method": {"name": "r²SCAN with spin–orbit coupling", "program": "dft", "known_error": "In our tests on 11 semiconductors with no atom heavier than tellurium, r²SCAN's split-off energies were typically 5% under the measured ones (in Carrier and Wei, arXiv:cond-mat/0403409), while its gaps are usually too narrow, and its spin splittings have had only one test against measurement (Sakano et al., arXiv:1205.3005)."}, "notes": ["The bands, and so the gap, were made self-consistent with spin–orbit coupling, with no atom moved.", "The crystal has an inversion, which with time reversal keeps every level twofold, so no band's spins are split.", "The remaining notes are on the crystal's structure and ground state.", "The gap of a halide in r²SCAN is typically 25 to 35% too narrow, by our tests."], "structure": {"cell": {"a": 8.383}, "sites": [["Y", "4a", 0, 0, 0], ["Sc", "4b", 0.5, 0.5, 0.5], ["F", "24e", 0.2594, 0, 0]], "relaxed_in": "r²SCAN", "starting_structure": "a calculated one from the Alexandria database"}, "values": {"r²SCAN_gap_without_the_coupling_eV": 7.58, "r²SCAN_gap_with_the_coupling_eV": 7.56, "valence_top_at": "Γ", "conduction_bottom_at": "Γ", "valence_split_off_energy_eV": 0.032, "valence_spin_splitting_meV": 0, "valence_spin_splitting_coefficient_α_eV_Å": 0, "conduction_split_off_energy_eV": 0.029, "conduction_spin_splitting_meV": 0, "conduction_spin_splitting_coefficient_α_eV_Å": 0}, "ground_state": {"method": "r²SCAN", "program": "dft", "energy_above_hull_meV_per_atom": 53, "magnetic_order": "none"}, "notes_on_the_results": {"notes": ["Without the coupling, the valence edge at Γ is a threefold level. With it, the edge there is fourfold, counting spins, and a twofold level lies 32 meV lower, which is the split-off energy.", "Without the coupling, the conduction edge at Γ is a threefold level. With it, the edge there is fourfold, counting spins, and a twofold level lies 29 meV higher, which is the split-off energy."]}, "run_times": {"this_property": ["r²SCAN+SOC single point with band energies (8 atoms, 4×4×4 k-mesh, with a search for the band edges over many further k-points): 7 s on 16 vCPUs (AMD EPYC)."]}}